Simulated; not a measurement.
{"formula": "Y6Fe2Pd", "space_group": "Immm", "property": "altermagnetism and spin splitting", "method": {"name": "r²SCAN", "program": "dft", "known_error": "Its classing of a given order agreed with a second analysis for all 137 antiferromagnets in our tests, so it is as sure as the calculated order and structure."}, "notes": ["These values belong to the calculated collinear order, which may well not be the real one, and another order would have others.", "In the calculated order, spins are parallel out to 6.09 Å, and opposed in all of the Fe1–Fe2 pairs at 6.11 Å and in none of the Fe1–Fe1 pairs at 7.04 Å. An element's sites are numbered as they come in the structure. The real crystal's pattern can be another.", "The remaining notes are on the crystal's structure and ground state.", "r²SCAN puts the magnetic metals Cr, Fe and Co too low in energy beside many of their compounds, so one that has been made can seem unstable, most of all where that element is among its competing phases.", "r²SCAN can give a metal moments that are too large, or that the real one lacks, and can choose the wrong order."], "structure": {"cell": {"a": 9.402, "b": 9.768, "c": 9.796}, "sites": [["Y", "8l", 0, 0.1972, 0.1824], ["Y", "8m", 0.3086, 0, 0.2534], ["Y", "8n", 0.32, 0.2622, 0], ["Fe", "4e", 0.1257, 0, 0], ["Fe", "4i", 0, 0, 0.3905], ["Pd", "2b", 0, 0.5, 0.5], ["Pd", "2d", 0.5, 0, 0.5]], "relaxed_in": "r²SCAN", "starting_structure": "a calculated one from the Alexandria database"}, "values": {"is_altermagnet": false, "largest_spin_moment_within_a_sphere_μB": 2.46}, "ground_state": {"method": "r²SCAN", "program": "dft", "energy_above_hull_meV_per_atom": 94, "magnetic_order": "antiferromagnetic"}, "notes_on_the_results": {"notes": ["It isn't an altermagnet, since a translation takes one spin's atoms to the other's, which makes the two spins' bands the same at every k-point. None of the orders that were searched is one."]}}